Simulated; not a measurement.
{"formula": "Fe2TiO5", "space_group": "C2/c", "property": "vacancy", "of": {"defect": "Fe vacancy", "charge": 0}, "method": {"name": "r²SCAN+U (U = 2.5 eV on Fe and 1.4 eV on Ti) supercell, relaxed in a fixed cell", "program": "dft", "known_error": ""}, "notes": ["It is in an antiferromagnetic supercell of 128 atoms that repeats every 10.1 Å.", "With a U, the energy of elemental Fe has a shift that is fitted to measured formation enthalpies.", "In the compound the chemical potential of Fe is at most its element's, and wherever it is lower, the vacancy costs less by as much.", "Only the neutral defect was calculated, though in a crystal with a gap a charged one may cost less.", "The remaining notes are on the crystal's structure and ground state.", "A real form can lie above another if it is made at high pressure or temperature. DFT can also misrank two forms, as r²SCAN puts rutile above anatase, and hcp Co above bcc.", "In our tests on oxides, the gap in r²SCAN with a U missed measured ones by 0.5 eV on average, and was about as often too wide as too narrow.", "r²SCAN+U can choose the wrong magnetic order, or give one to a crystal that really has none."], "values": {"formation_energy_with_its_atom_put_in_its_element_eV": 7.54, "element_as": "Fe's fitted energy", "change_of_net_moment_muB": 2.0}, "structure": {"cell": {"a": 10.143, "b": 5.028, "c": 7.053, "beta": 111.07}, "sites": [["Fe", "8f", 0.1353, 0.4954, 0.2282], ["Ti", "4a", 0, 0, 0], ["O", "4e", 0, 0.8135, 0.25], ["O", "8f", 0.0823, 0.3333, 0.4505], ["O", "8f", 0.1849, 0.1523, 0.1503]], "relaxed_in": "r²SCAN+U (U = 2.5 eV on Fe and 1.4 eV on Ti)", "starting_structure": "a calculated one from the Materials Project"}, "ground_state": {"method": "r²SCAN+U", "program": "dft", "energy_above_hull_meV_per_atom": 32, "magnetic_order": "antiferromagnetic"}, "notes_on_the_results": {"notes": ["Relaxing moves the nearest atoms: 5 O by 0.16 Å outwards on average.", "The crystal's gap in r²SCAN+U is 2.49 eV, and the vacancy leaves 2.0 empty states in it, about 0.6 eV above the valence band, and 1.0 empty states in it, about 0.9 eV above the valence band. Further empty levels lie down to about 0.1 eV under the conduction band.", "If Fe's charge in the crystal is +3, as was assumed, its vacancy leaves three holes. A U can hold them on single atoms, so relaxations were started with them on chosen atoms, and with none chosen. In the lowest, they go partly to 1 Fe at 3.4 Å from the empty site. The moment within that atom's sphere is 3.2 μB, against 3.8 in the crystal. Of the three starts, one ended in that state. The start on 1 Fe at 2.9 Å and 2 Fe at 3.4 Å ended with them partly on 1 Fe at 2.9 Å and 2 Fe at 3.4 Å, at about the same energy, and with a net moment of 4.0 μB in the cell against the lowest's 2.0. The start on 1 Fe at 2.9 Å, 1 Fe at 3.4 Å and 1 Fe at 4.5 Å ended with them partly on 1 Fe at 2.9 Å and 2 Fe at 3.4 Å, at about the same energy, and with a net moment of 4.0 μB in the cell against the lowest's 2.0. No start put a lone hole on a single anion. Other placements may be lower.", "A learned potential (PET-OMat) gave DFT its first guess, and found no other low minimum by pushing the atoms around this vacancy. Four further starting structures for DFT had a new bond between two of the vacancy's anions, or one anion moved into the empty site. Those gave no clearly lower form. Also relaxed: the same site from a starting structure with bonded anions, 0.23 eV higher (its largest move is O's 0.58 Å and its shortest new contact is O–O at 1.49 Å); the same site from a starting structure with an anion in the empty site, 0.35 eV higher (its largest move is O's 0.61 Å and its shortest new contact is O–O at 1.49 Å); the same site from a starting structure with bonded anions, 0.60 eV higher (its largest move is O's 1.35 Å and its shortest new contact is O–O at 1.34 Å); the same site from a starting structure with an anion in the empty site, 2.58 eV higher.", "The remaining notes are on the crystal's structure and ground state.", "Another structure of this formula, one from the Materials Project in space group Cmc2_1, lies 13 meV per atom below the crystal."]}, "run_times": {"this_property": ["The learned potential PET-OMat, relaxations of a supercell with a vacancy (127 atoms, 1 defect position): 70 s on 16 vCPUs (Intel Xeon).", "r²SCAN+U relaxation in a fixed cell, 16 runs (5 k-points, spin-polarised): from 2.2 min (127 atoms, 7 steps) to 12 min (127 atoms, 19 steps) on 16 vCPUs, summing to 84 min.", "r²SCAN+U single point (32 atoms, 20 k-points, spin-polarised): 44 s on 4 vCPUs (Intel Xeon).", "r²SCAN+U single point, 2 runs (spin-polarised): 8 s (32 atoms, 48 k-points) and 1.8 min (127 atoms, 12 k-points) on 16 vCPUs (AMD EPYC).", "Together these used 23 vCPU-hours.", "Its runs, timed or not, include those on the perfect crystal, but not any shared ones behind its element's energy."]}}